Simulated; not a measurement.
{"formula": "Sc4TaCo5", "space_group": "P4/mmm", "property": "magnetic moments under pressure", "method": {"name": "r²SCAN, from cells of slightly less and more volume with the shape and atoms relaxed, at 0 K", "program": "dft", "known_error": "In our tests of r²SCAN on three strongly magnetic metals, the net moment's fall with pressure was within 12% of the measured one in two of them, but three times too small in YFe₂, and in 29 crystals whose d ln m/d ln V was 1 or more, another meta-GGA found no magnetic order in half, and typically differed by a factor of two in the rest."}, "notes": ["The values leave out spin–orbit coupling.", "The remaining notes are on the crystal's structure and ground state.", "r²SCAN puts the magnetic metals Cr, Fe and Co too low in energy beside many of their compounds, so one that has been made can seem unstable, most of all where that element is among its competing phases.", "r²SCAN can give a metal moments that are too large, or that the real one lacks, and can choose the wrong order."], "caution": "The crystal's structure or ground state is in some doubt; see the notes after the results.", "structure": {"cell": {"a": 3.119, "c": 15.793}, "sites": [["Sc", "2g", 0, 0, 0.2017], ["Sc", "2g", 0, 0, 0.4004], ["Ta", "1a", 0, 0, 0], ["Co", "1d", 0.5, 0.5, 0.5], ["Co", "2h", 0.5, 0.5, 0.0881], ["Co", "2h", 0.5, 0.5, 0.2979]], "relaxed_in": "r²SCAN", "starting_structure": "a calculated one from the Alexandria database"}, "values": {"log_moment_slope_with_log_volume": 1.72, "hydrostatic_bulk_modulus_GPa": 117}, "ground_state": {"method": "r²SCAN", "program": "dft", "energy_above_hull_meV_per_atom": 16, "magnetic_order": "antiferromagnetic", "kind_of_order_is_decided_in_this_method": false}, "notes_on_the_results": {"notes": ["With 2% less and more volume (steps of 0.02 in ln V), and the shape and atoms relaxed, in the same magnetic order, the pressure changes by +2.45 and −2.24 GPa, which is a bulk modulus of 117 GPa. Each 1% of volume changes a by 0.32% and c by 0.36%.", "The integral of the spin density's size, which is 0.99 μB per atom, changes by −3.44% when squeezed and by +3.43% when stretched, so d ln m/d ln V is 1.72.", "The remaining notes are on the crystal's structure and ground state.", "The magnetic order is undecided, since the lowest states are too close to rank with confidence."]}, "run_times": {"this_property": ["r²SCAN relaxation in a fixed cell, 5 runs (20 atoms, 288 k-points, spin-polarised): from 44 s (1 step) to 98 s (4 steps) on 16 vCPUs (AMD EPYC), summing to 5.8 min."]}}